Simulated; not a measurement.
{"formula": "K4IBr3", "space_group": "Cmmm", "property": "Bader charges", "method": {"name": "r²SCAN+rVV10, with Bader's analysis of the density", "program": "our DFT code", "known_error": "In our tests on over 100 crystals, our DFT code's and VASP's mean charges of an element differed by 0.01 e in the median, and by about 0.3 e at most, in perchlorates, where our DFT code's match a calculation with all the electrons."}, "notes": ["A Bader charge is not an oxidation state: in a salt it's usually smaller, and in an alloy it also counts how the atoms share the space.", "Our own script averages the atoms' charges, and gives any maximum of the density on a bond between two like atoms of a non-metal or metalloid to those atoms.", "The values leave out spin–orbit coupling.", "The remaining notes are on the crystal's structure and ground state.", "The gap of a halide in r²SCAN+rVV10 is typically 25 to 35% too narrow, by our tests.", "With spin–orbit coupling a gap in r²SCAN+rVV10 is usually too narrow, so it needn't be nearer the real one than the gap without."], "values": {"mean_charges_e": {"K": 0.84, "I": -0.81, "Br": -0.84}, "mean_basin_volumes_Å3": {"K": 22.2, "I": 58.8, "Br": 49.2}}, "structure": {"cell": {"a": 9.424, "b": 13.326, "c": 4.71}, "sites": [["K", "4g", 0.2378, 0, 0], ["K", "4j", 0, 0.2441, 0.5], ["I", "2c", 0.5, 0, 0.5], ["Br", "2d", 0, 0, 0.5], ["Br", "4e", 0.25, 0.25, 0]], "relaxed_in": "r²SCAN+rVV10", "starting_structure": "a calculated one from the Alexandria database"}, "ground_state": {"method": "r²SCAN+rVV10", "program": "our DFT code", "energy_above_hull_meV_per_atom": 8, "magnetic_order": "none"}, "run_times": {"this_property": ["Our DFT code, r²SCAN+rVV10 single point with Bader charges (8 atoms, 120 k-points): 17 s on 4 vCPUs (AMD EPYC)."]}}